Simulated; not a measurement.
{"formula": "YPd2GeSi", "space_group": "I4mm", "property": "surface energy and work function", "of": {"face": "(1 0 1)", "terminations": ["Y, with Pd at 0.94 Å beneath it as cut", "Pd, with Si at 0.47 Å beneath it as cut"]}, "method": {"name": "r²SCAN on a slab", "program": "dft", "known_error": "In our r²SCAN tests, work functions were 0.2 eV too low on average and up to 0.7 (37 faces of 16 crystals), and five elements' mean surface energies within 21% of measurement; compounds' are untested."}, "notes": ["The surface stress is rough: in our test on one face of a metal, it went from 0.8 to 1.9 N/m with the mesh and the thickness.", "The cut breaks 17.6 Y–Pd (3.23 to 3.31 Å), 8.8 Pd–Pd (2.95 Å), 8.8 Y–Ge (3.17 Å), 8.8 Y–Si (3.20 Å), 4.4 Pd–Ge (2.53 Å) and 4.4 Pd–Si (2.42 Å) bonds per nm², for the two new faces together.", "The slab's two sides differ, so its energy and stress are their means, and any pair of numbers is in the order of the terminations.", "The slab is bare and stoichiometric. A learned potential (PET-OMat) chose its cut and starting positions, from which r²SCAN relaxed it, with its middle held. A reconstruction may have been missed, and no other thickness was tried."], "structure": {"cell": {"a": 4.177, "c": 10.056}, "sites": [["Y", "2a", 0, 0, 0], ["Pd", "4b", 0, 0.5, 0.2444], ["Ge", "2a", 0, 0, 0.3863], ["Si", "2a", 0, 0, 0.6222]], "relaxed_in": "r²SCAN", "starting_structure": "a calculated one from the Open Quantum Materials Database", "slab": {"atoms": 20, "thickness_A": 15.4, "surface_cell": {"a": 4.18, "b": 5.83, "gamma": 111.0}}}, "values": {"mean_surface_energy_J_per_m2": 1.51, "work_function_eV": [2.59, 4.89], "mean_tensile_surface_stress_averaged_over_directions_N_per_m": 0.6, "outer_atoms_move_out_from_slab_middle_A": [{"Y": -0.36}, {"Pd": -0.27}]}, "ground_state": {"method": "r²SCAN", "program": "dft", "energy_above_hull_meV_per_atom": 0, "magnetic_order": "none"}, "notes_on_the_results": {"notes": ["Another cut of this face gives 1.52 J/m², as the mean of its two sides."]}, "run_times": {"this_property": ["The learned potential PET-OMat, first guess at the structure, which DFT may not use (5 atoms): 10 s on 4 vCPUs (AMD EPYC).", "The learned potential PET-OMat, screening and relaxations of candidate slabs, 3 runs (at most 112 atoms): from 31 s (1 face) to 3.2 min (12 faces) on 16 vCPUs (AMD EPYC), summing to 4.4 min.", "r²SCAN relaxation in a fixed cell, 5 runs (cell with vacuum): from 16 s (15 atoms, 81 k-points, 4 steps) to 94 s (30 atoms, 45 k-points, 5 steps) on 16 vCPUs, summing to 4.9 min.", "r²SCAN single point, 5 runs: from 34 s (20 atoms, 169 k-points, cell with vacuum) to 91 s (30 atoms, 100 k-points, cell with vacuum) on 16 vCPUs, summing to 4.9 min.", "r²SCAN single point, 4 runs: from 27 s (5 atoms, 13×13×13 k-mesh) to 2.4 min (5 atoms, 2,275 k-points) on 4 vCPUs (Intel Xeon), summing to 5.5 min.", "Together these used 4.2 vCPU-hours.", "These runs were for 5 cuts of its faces together."]}}